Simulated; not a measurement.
{"formula": "Mg0.5Zn0.5SiAs2", "space_group": "I-42d", "property": "random alloy", "of": {"alloy": "Mg1-xZnxSiAs2", "x": 0.5}, "method": {"name": "r²SCAN on a special quasirandom cell of 120 atoms, at 0 K and without the entropy of mixing; the gap is HSE06's without spin–orbit coupling, self-consistent on one k-point, plus what a dense mesh adds in the end members, and with degenerate band edges averaged", "program": "The DFT code, and icet 4.0 for the arrangement", "known_error": "In our tests on 14 alloys of tetrahedral semiconductors, the gap (with spin–orbit coupling, where that was calculated) was on average 0.2 eV narrower than the measured one (mostly at low temperature); outside the nitrides the bowing was on average 0.1 eV off, and usually too small; and six alloys' interaction parameters lay on average 0.03 eV from those fitted to phase diagrams, usually above."}, "notes": ["A point with no name holds a band edge of an end member, and in the alloy may lie on a valley's slope.", "The gap with spin–orbit coupling is HSE06's, less the 0.05 eV that the coupling takes from the end members' gaps in r²SCAN, in proportion.", "The distances are means over each shared site's 4 nearest atoms.", "The formation energy is relative to hcp Zn, hcp Mg, diamond Si and black As (not its usual form).", "Coordinates of k are in the reciprocal axes of the conventional cell."], "structure": {"cell": {"a": 5.742, "c": 10.884}, "sites": [[{"Mg": 0.5, "Zn": 0.5}, "4a", 0, 0, 0], ["Si", "4b", 0, 0, 0.5], ["As", "8d", 0.2747, 0.25, 0.125]], "relaxed_in": "r²SCAN", "starting_structure": "one between the relaxed MgSiAs2 and ZnSiAs2, both begun in the structure of MgSiAs2, which is a calculated one from the Materials Project"}, "values": {"band_gap_eV": 1.81, "band_gap_with_spin_orbit_eV": 1.76, "gap_type": "direct", "valence_top_at": "Γ", "conduction_bottom_at": "Γ", "gaps_to_the_conduction_edge_at_other_points_eV": {"near k = (0.07, 0, 1)": 2.04}, "bowing_at_this_x_eV": -0.08, "end_members_gaps_in_this_structure_eV": {"MgSiAs2": 1.81, "ZnSiAs2": 1.77}, "mixing_energy_meV_per_atom": 8.8, "interaction_parameter_eV_per_shared_site": 0.141, "formation_energy_eV_per_atom": -0.341, "density_g_per_cm3": 4.12, "volume_Å3_per_atom": 22.43, "volume_above_vegards_law_percent": 0.0, "mean_nearest_neighbour_distances_Å": {"Mg–As": 2.59, "Zn–As": 2.48}}, "ground_state": {"method": "r²SCAN", "program": "dft", "energy_above_hull_meV_per_atom": 9}, "notes_on_the_results": {"notes": ["The structure is the supercell's average, in MgSiAs2's symmetry, and the atoms lie up to 0.12 Å from its sites. A learned potential took the relaxation's first steps, and DFT finished it."]}, "run_times": {"this_property": ["r²SCAN single point, 2 runs (8 atoms): 6 s (200 k-points) and 8 s (75 k-points, spin-polarised) on 4 vCPUs (AMD EPYC 9R45).", "r²SCAN relaxation (8 atoms, 75 k-points, 5 steps): 16 s on 4 vCPUs (Intel Xeon Platinum 8488C).", "r²SCAN single point with band energies, 2 runs (8 atoms, 75 k-points): 8 s (bands at 11 k-points) and 12 s (bands at 38 k-points) on 4 vCPUs (Intel Xeon 6975P-C).", "The learned potential PET-MAD, first guess at the structure, which DFT may not use (8 atoms): 13 s on 4 vCPUs (Intel Xeon).", "r²SCAN single point, 4 runs (8 atoms): from 6 s (245 k-points) to 11 s (120 k-points) on 4 vCPUs (AMD EPYC), summing to 34 s.", "r²SCAN relaxation (8 atoms, 75 k-points, 5 steps): 7 s on 4 vCPUs (AMD EPYC).", "r²SCAN relaxation (120 atoms, 2×2×2 k-mesh, 5 steps): 4.8 min on 16 vCPUs (Intel Xeon).", "r²SCAN single point with band energies, 4 runs (8 atoms): from 4 s (15 k-points, bands at 4 k-points) to 7 s (75 k-points, bands at 38 k-points) on 4 vCPUs (AMD EPYC), summing to 20 s.", "r²SCAN single point with band energies (120 atoms, 1 k-point, bands at 5 k-points): 50 s on 16 vCPUs (AMD EPYC).", "The learned potential PET-MAD, relaxations of the shaken end members, with the choice of their supercell (120 atoms): 59 s on 4 vCPUs (AMD EPYC).", "HSE06 single point with band energies, 4 runs (8 atoms, bands at 4 k-points): from 11 s (75 k-points) to 28 s (5×5×5 k-mesh) on 16 vCPUs, summing to 76 s.", "icet and the learned potential PET-MAD, search for a special quasirandom structure, and its relaxation to start DFT from (120 atoms): 74 s on 4 vCPUs (AMD EPYC).", "r²SCAN+SOC single point with band energies, 2 runs (8 atoms, 15 k-points, bands at 4 k-points): 11 s each on 4 vCPUs (AMD EPYC).", "HSE06 single point with unfolded bands (120 atoms, 1 k-point, bands at 2 k-points): 30 min on 32 vCPUs (AMD EPYC).", "Together these used 18 vCPU-hours.", "Its runs, timed or not, include those on its pure end members."]}}